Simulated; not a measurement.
{"formula": "Cu2Ga2SeS3", "space_group": "C2", "property": "point defect", "of": {"defect": "N on S's site", "site": ["S", "2b", 0, 0.2353, 0.5]}, "method": {"name": "DD-RSH-CAM supercell at one k-point, with the atoms held where r²SCAN left them after a search in PBEsol, and corrected for its size", "program": "VASP 6.6.1, with our DFT code for the band gap and the permittivities, and pydefect 0.10.1 for the correction", "known_error": "Four deep acceptors' levels were 0.4 to 1.2 eV deeper than measured."}, "notes": ["Charges from +1 to −1 were calculated, in a supercell of 48 atoms whose images lie 10.0 Å apart. There, at one mean-value k-point, away from Γ, VASP relaxed eleven defect structures with PBEsol, and then, with r²SCAN, the best at each charge that the defect held. A relaxation stops, often at its first step in the second functional, once it is predicted to gain under 4 meV more in the first or 8 meV in the second, and that gain is counted. One that runs out of steps may have up to 50 meV left. The size correction (after Kumagai and Oba) uses a static permittivity of 9.9 to 10.7 by axis. Of two sites it is on the one that is lowest at a charge of −1, by 0.06 eV in PBEsol. Its other charges were started only there, and on another site its levels may differ.", "Only the nearest neighbours are listed, so longer bonds may be left out.", "The remaining notes are on the crystal's structure and ground state.", "r²SCAN puts Cu's and Ag's filled d levels too high, so such a compound's gap is typically 0.6 to 1.1 eV too narrow, and can close."], "caution": "Some of these results are doubtful; see the notes after them.", "values": {"host_band_gap_eV": 2.52, "stable_charges": [0, -1], "further_charges_may_be_stable": true, "transition_levels": [{"charges": "0/-1", "above_valence_band_eV": 1.15, "below_conduction_band_eV": 1.37}]}, "structure": {"cell": {"a": 11.926, "b": 5.38, "c": 5.397, "beta": 116.67}, "sites": [["Cu", "4c", 0.1324, 0, 0.8679], ["Ga", "4c", 0.1267, 0.4804, 0.3825], ["Se", "2a", 0, 0.7444, 0], ["S", "2b", 0, 0.2353, 0.5], ["S", "4c", 0.2498, 0.2355, 0.2522]], "relaxed_in": "r²SCAN", "starting_structure": "a calculated one from the Open Quantum Materials Database"}, "ground_state": {"method": "r²SCAN", "program": "our DFT code", "energy_above_hull_meV_per_atom": 5, "magnetic_order": "none"}, "notes_on_the_results": {"notes": ["VASP then ran DD-RSH-CAM on three of the defect's structures and on the perfect cell, with the atoms held. Those are the states that were stable in r²SCAN or might become so, and the hybrid hasn't tested any other charge. The valence-band top is the perfect cell's highest level, moved by r²SCAN's step from its k-point to the true top, and the gap of 2.5 eV is DD-RSH-CAM's by our DFT code. DD-RSH-CAM's share of exact exchange falls from 100% at short range to 13% at long range, which is the inverse of the crystal's electronic permittivity, and is half way between at 0.4 Å. In our tests DD-RSH-CAM gives Cu₂O its measured gap, but makes those of CuCl, CuBr and CuI 0.5 to 0.8 eV too wide.", "As the Fermi level rises through the gap, the defect's charge goes from 0 to −1. (0/−1) lies 1.15 eV above the valence-band top and 1.37 eV below the conduction-band bottom. No positive state was found to be stable in the gap (but no starting structure put a second hole into the first one's distortion).", "Counting from the valence-band top, the study from r²SCAN's energies, in HSE06's gap of 1.9 eV, has (0/−1) at 0.38 eV. That puts (0/−1) 1.55 eV below HSE06's conduction-band bottom. That study's energy at a charge of 0 isn't plain r²SCAN's, whose self-interaction tends to spread a carrier. The trapped hole's energy is taken from its orbital, as calculated in the same structure without that carrier.", "At a charge of −1, it has 2 Ga at 1.90 Å and 2 Cu at 1.99 Å, where S had 2 Cu at 2.29 Å and 2 Ga at 2.30 Å. At a charge of 0, with one unpaired electron and 86% of the atoms' spin on one Cu, it has 2 Ga at 1.92 Å and 2 Cu at 1.96 Å, where S had 2 Cu at 2.29 Å and 2 Ga at 2.30 Å.", "At a charge of 0, DD-RSH-CAM leaves a force of 1.1 eV/Å, net of any in the perfect cell, on an atom, so that state might gain up to some tenths of an eV by relaxing. With self-interaction taken out, the study in r²SCAN traps a hole 0.38 eV from the valence-band top, at a charge of 0. Methods can differ by half an eV or more on such a carrier, even on one structure."]}, "run_times": {"this_property": ["Our DFT code, r²SCAN DFPT permittivity and Born charges with their ground state (8 atoms, 128 k-points, 432-point k-mesh for the density and further k-points of its own for the field's response): 3.0 min on 16 vCPUs (Intel Xeon).", "Our DFT code, RPA@r²SCAN dielectric matrix at one q-point with its ground state (8 atoms, 4 k-points, 645 empty bands, 150 eV screening cutoff): 11 s on 16 vCPUs (AMD EPYC).", "Our DFT code, DD-RSH-CAM single point (8 atoms, 5×5×5 k-mesh): 1.8 min on 16 vCPUs (AMD EPYC).", "Our DFT code, r²SCAN single point (8 atoms, 60 k-points): 6 s on 4 vCPUs (AMD EPYC).", "Our DFT code, HSE06 single point (8 atoms, 5×5×5 k-mesh): 72 s on 16 vCPUs (AMD EPYC).", "Our DFT code, r²SCAN single point with band energies (8 atoms, 128 k-points, bands at 4 k-points): 9 s on 4 vCPUs (AMD EPYC).", "Our DFT code, r²SCAN DFPT Γ-point phonons, permittivity and Born charges with their ground state (8 atoms, 128 k-points, 432-point k-mesh for the density and further k-points of its own for the field's response): 2.0 min on 16 vCPUs (AMD EPYC).", "pydefect, finite-size charge corrections, 15 runs: 2 to 3 s each on 4 vCPUs (AMD EPYC), summing to 34 s.", "Its runs, timed or not, include those on the perfect crystal, and the semilocal search for the defect's structures."]}}